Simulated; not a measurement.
{"formula": "Er2Mn12P7", "space_group": "P-6", "property": "magnetic moments under pressure", "method": {"name": "r²SCAN, from cells of slightly less and more volume with the shape and atoms relaxed, at 0 K", "program": "our DFT code", "known_error": "In our tests of r²SCAN on three strongly magnetic metals, the net moment's fall with pressure was within 12% of the measured one in two of them, but three times too small in YFe₂, and in 29 crystals whose d ln m/d ln V was 1 or more, another meta-GGA found no magnetic order in half, and typically differed by a factor of two in the rest; none of those tests used our PAW files with 4f in the core."}, "notes": ["r²SCAN can give V, Cr or Mn moments that are too large, or that the real metal lacks, and may then make it far too soft. In one test, on ten metals in which a third or more of the atoms were of those elements and had at least 1 μB, three bulk moduli were 24 to 43% below the measured ones, and the rest within 18%.", "The remaining notes are on the crystal's structure and ground state.", "Er is calculated as trivalent, with its 4f electrons held in the core, so their moment and levels are left out. Its PAW file is pslibrary's, regenerated with an added f projector that was set by agreement with VASP.", "r²SCAN can give a metal moments that are too large, or that the real one lacks, and can choose the wrong order.", "r²SCAN's large moments on Mn made several metals' volumes over 5% too large in our tests."], "caution": "The crystal's structure or ground state is in some doubt; see the notes after the results.", "structure": {"cell": {"a": 9.612, "c": 3.654}, "sites": [["Er", "1a", 0, 0, 0], ["Er", "1d", "1/3", "2/3", 0.5], ["Mn", "3j", 0.0989, 0.3821, 0], ["Mn", "3j", 0.3913, 0.2181, 0], ["Mn", "3k", 0.0516, 0.765, 0.5], ["Mn", "3k", 0.5349, 0.104, 0.5], ["P", "1e", "2/3", "1/3", 0], ["P", "3j", 0.0844, 0.6208, 0], ["P", "3k", 0.2471, 0.0444, 0.5]], "relaxed_in": "r²SCAN", "starting_structure": "a calculated one from the Materials Project"}, "values": {"log_moment_slope_with_log_volume": 1.36, "hydrostatic_bulk_modulus_GPa": 88.8}, "ground_state": {"method": "r²SCAN", "program": "our DFT code", "energy_above_hull_meV_per_atom": 0, "magnetic_order_without_4f_moments": "antiferromagnetic"}, "notes_on_the_results": {"notes": ["With 2% less and more volume (steps of 0.02 in ln V), and the shape and atoms relaxed, in the same magnetic order, the pressure changes by +1.83 and −1.72 GPa, which is a bulk modulus of 88.8 GPa. Each 1% of volume changes a by 0.32% and c by 0.37%.", "The integral of the spin density's size, which is 1.96 μB per atom, changes by −2.82% when squeezed and by +2.60% when stretched, so d ln m/d ln V is 1.36.", "The remaining notes are on the crystal's structure and ground state.", "A non-collinear magnetic order, of which none was calculated, is likely to be lower.", "In its magnetic order, a distortion strains the crystal by up to 0.3% and shifts atoms by up to 0.04 Å, which is averaged out in the structure that is given."]}, "run_times": {"this_property": ["Our DFT code, r²SCAN relaxation in a fixed cell, 7 runs (42 atoms, 160 k-points, spin-polarised): from 5.0 min to 12 min (both of those: 4 steps) on 16 vCPUs, summing to 52 min."]}}